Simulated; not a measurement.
{"formula": "BiScS3", "space_group": "P2_1/m", "property": "point defect", "of": {"defect": "Bi on Sc's site"}, "method": {"name": "HSE06 supercell at one k-point, with the atoms held where r²SCAN+rVV10 left them after a search in PBEsol, and corrected for its size", "program": "VASP 6.6.1, with our DFT code for the band gap and the permittivities, and pydefect 0.10.1 for the correction"}, "notes": ["Charges from +2 to 0 were calculated, in a supercell of 50 atoms whose images lie 10.0 Å apart. There, at one mean-value k-point, away from Γ, VASP relaxed ten defect structures with PBEsol, and then, with r²SCAN+rVV10, the best at each charge that the defect held. A relaxation stops, often at its first step in the second functional, once it is predicted to gain under 4 meV more in the first or 8 meV in the second, and that gain is counted. One that runs out of steps may have up to 50 meV left. The size correction (after Kumagai and Oba) uses a static permittivity of 13 to 47 by axis.", "Only the nearest neighbours are listed, so longer bonds may be left out.", "The remaining notes are on the crystal's structure and ground state.", "Without spin–orbit coupling, the gap in r²SCAN+rVV10 of a compound of Pb, Bi or Po can be far wider than the real one, as it is in PbTe and Bi₂Te₃.", "With spin–orbit coupling a gap in r²SCAN+rVV10 is usually too narrow, so it needn't be nearer the real one than the gap without."], "caution": "Some of these results are doubtful; see the notes after them.", "values": {"host_band_gap_eV": 1.81, "stable_charges": [1, 0], "further_charges_may_be_stable": true, "transition_levels": [{"charges": "+1/0", "above_valence_band_eV": 0.0, "below_conduction_band_eV": 1.81}]}, "structure": {"cell": {"a": 6.365, "b": 3.831, "c": 10.6, "beta": 103.85}, "sites": [["Bi", "2e", 0.1316, 0.25, 0.1599], ["Sc", "2e", 0.2622, 0.25, 0.5174], ["S", "2e", 0.5184, 0.25, 0.3557], ["S", "2e", 0.7262, 0.25, 0.9698], ["S", "2e", 0.9536, 0.25, 0.6301]], "relaxed_in": "r²SCAN+rVV10", "starting_structure": "a calculated one from the Alexandria database"}, "ground_state": {"method": "r²SCAN+rVV10", "program": "our DFT code", "energy_above_hull_meV_per_atom": 50, "magnetic_order": "none"}, "notes_on_the_results": {"notes": ["VASP then ran HSE06 on three of the defect's structures and on the perfect cell, with the atoms held. Those are the states that were stable in r²SCAN or might become so, and the hybrid hasn't tested any other charge. The valence-band top is the perfect cell's highest level, moved by r²SCAN's step from its k-point to the true top, and the gap of 1.8 eV is HSE06's by our DFT code. These values leave out spin–orbit coupling, which narrows the ground state's gap by 0.29 eV.", "As the Fermi level rises through the gap, the defect's charge goes from +1 to 0. (+1/0) lies 0.00 eV above the valence-band top and 1.81 eV below the conduction-band bottom. No negative state was found to be stable in the gap.", "Counting from the valence-band top, the study from r²SCAN+rVV10's energies, in the same gap, has (+1/0) at 0.02 eV.", "At a charge of +1, with one unpaired electron and 72% of the atoms' spin on six S and one Bi, it has 6 S at 2.64 to 2.80 Å, where Sc had 6 S at 2.53 to 2.64 Å. At a charge of 0, it has 6 S at 2.68 to 2.84 Å, where Sc had 6 S at 2.53 to 2.64 Å.", "No run was made at a negative charge, since the search stops where PBEsol shows no level of the defect's own for more electrons, so such a state isn't ruled out.", "The level (+1/0) lies so near the valence-band top that the charge +1 may not be stable."], "on_the_method": {"known_error": "This sort of defect wasn't checked systematically, but donors' levels deeper than 0.1 eV were 0.3 eV from measured ones on average, and anion vacancies' 0.5 eV."}}, "run_times": {"this_property": ["Our DFT code, r²SCAN single point, 2 runs (10 atoms): 9 s (36 k-points) and 20 s (150 k-points) on 4 vCPUs (AMD EPYC).", "Our DFT code, r²SCAN single point with band energies (10 atoms, 36 k-points, bands at 101 k-points): 8 s on 16 vCPUs (AMD EPYC).", "Our DFT code, r²SCAN single point with band energies, 2 runs (10 atoms, 36 k-points): 10 s (bands at 24 k-points) and 13 s (bands at 10 k-points) on 4 vCPUs (AMD EPYC).", "Our DFT code, HSE06 single point with band energies (10 atoms, 60 k-points, bands at 1 k-point): 2.0 min on 16 vCPUs (AMD EPYC).", "Our DFT code, r²SCAN single point with band energies (10 atoms, 80 k-points, bands at 4 k-points): 11 s on 4 vCPUs (AMD EPYC).", "Our DFT code, r²SCAN DFPT Γ-point phonons, permittivity and Born charges with their ground state (10 atoms, 60 k-points, further k-points of its own for the field's response): 32 s on 16 vCPUs (AMD EPYC).", "pydefect, finite-size charge corrections, 9 runs: 2 to 3 s each on 4 vCPUs (AMD EPYC), summing to 26 s.", "Its runs, timed or not, include those on the perfect crystal, and the semilocal search for the defect's structures."]}}